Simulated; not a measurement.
{"formula": "NaCl5", "space_group": "Cm", "property": "refractive index and optical absorption", "method": {"name": "r²SCAN+rVV10 by independent particles, moved to HSE06's gap, without excitons, local fields, phonons or spin–orbit coupling", "program": "dft", "known_error": "In our tests on 54 crystals with direct gaps over 1.2 eV, it missed the refractive index measured below the gap by 3% on average, while Abbe numbers were about a quarter too high, and absorption near the edge was often only half the measured."}, "notes": ["Local fields would lower the index and the absorption most for light polarised perpendicular to its layers. In our tests on four layered semiconductors, that index less the one within the layers was 0.2 to 0.6 too high, so a large birefringence may be half the real one, and a small one many times too small or of the wrong sign.", "The onsets share the error of HSE06's gap. In our tests on 150 semiconductors to which it gave 1 to 4 eV, HSE06 missed the measured gap by 0.3 eV on average, and was up to about 1 eV too narrow in ionic ones.", "Coordinates of k are in the reciprocal axes of the conventional cell.", "The remaining notes are on the crystal's structure and ground state.", "The gap of a halide in r²SCAN+rVV10 is typically 25 to 35% too narrow, by our tests."], "caution": "The crystal's structure or ground state is in some doubt; see the notes after the results.", "values": {"refractive_index_at_long_wavelengths": 1.8, "electronic_permittivity": 3.36, "refractive_index_at_589_nm": 1.87, "refractive_index_at_589_nm_by_polarisation": {"at 39° from c": 1.54, "along b": 1.62, "at 45° from a": 2.45}, "birefringence_at_long_wavelengths": 0.762, "birefringence_at_589_nm": 0.905, "abbe_number": 15, "onset_of_direct_absorption_at_1_per_μm_eV": 3.4, "onset_above_band_gap_eV": 0.25, "onset_of_direct_absorption_at_10_per_μm_eV": 4.01, "direct_absorption_at_589_nm_per_μm": 0, "efficiency_of_an_ideal_solar_cell_0.5_μm_thick_by_direct_absorption_percent": 1.6}, "structure": {"cell": {"a": 9.076, "b": 3.9, "c": 9.032, "beta": 96.15}, "sites": [["Na", "2a", 0, 0, 0], ["Cl", "2a", 0.2967, 0, 1.0114], ["Cl", "2a", 0.408, 0, 0.6129], ["Cl", "2a", 0.5225, 0, 0.2366], ["Cl", "2a", 0.5875, 0, 0.7648], ["Cl", "2a", 0.7111, 0, 0.3857]], "relaxed_in": "r²SCAN+rVV10", "starting_structure": "a calculated one from the Alexandria database"}, "ground_state": {"method": "r²SCAN+rVV10", "program": "dft", "energy_above_hull_meV_per_atom": 76, "magnetic_order": "none"}, "notes_on_the_results": {"notes": ["Every transition is moved up by 1.15 eV, which makes the least direct gap 3.36 eV, as in HSE06. The band gap in HSE06 is 3.15 eV, and without phonons nothing is absorbed between the two.", "The transition across r²SCAN+rVV10's least direct gap, at the zone-boundary point k = (1, 0, 0), is weak: its Kane energy 2|p|²/m is 0.02 eV, as a mean over polarisations. The first transition at that point whose mean Kane energy is 1 eV or more lies 0.79 eV higher.", "Some polarisation reaches 1 per μm at 3.36 eV, and at 4.08 eV all of them do, a spread of 0.71 eV. The first polarisation lies along b and the last at 42° from a, 90° apart.", "Up to 10 eV, the mean ε₂, smoothed by 0.1 eV, has 5 peaks, of which the lowest in energy and the most prominent are 4.6 at 4.2 eV, 5.6 at 4.7 eV, 2.5 at 8.6 eV and 5.3 at 9.4 eV.", "The mean indices, the absorption, its onsets and the efficiency are from n and k averaged over the three principal polarisations, whose permittivities are the eigenvalues of the complex tensor. The electronic permittivity is the mean of those eigenvalues in the static limit, and so needn't be the mean index squared.", "Sunlight (AM1.5G) offers 1.2 mA/cm² above the band gap of 3.15 eV, of which a film 500 nm thick on a mirror, with no reflection at its front, absorbs 0.6 by direct transitions. With only the radiative loss of a perfect absorber with that gap, a film's efficiency would be 1.6%.", "The remaining notes are on the crystal's structure and ground state.", "The crystal's relaxation moved far from the starting structure."]}, "run_times": {"this_property": ["HSE06 single point with band energies (6 atoms, 81 k-points, bands at 5 k-points): 7 s on 16 vCPUs (AMD EPYC).", "r²SCAN+rVV10 single point with independent-particle optics (6 atoms, 108 k-points, 52 bands, k·p interpolation between the k-points): 15 s on 4 vCPUs (AMD EPYC).", "r²SCAN+rVV10 single point with independent-particle optics (6 atoms, 108 k-points, 1 k-point for the optics, 12 empty bands): 15 s on 4 vCPUs (AMD EPYC).", "Together these used 3.9 vCPU-minutes."]}}